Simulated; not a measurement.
{"formula": "NiZr4S8", "space_group": "C2/m", "property": "relaxed structure and formation energy", "method": {"name": "r²SCAN", "program": "dft", "known_error": "On magnetic metals in our tests, it missed measured formation enthalpies by 0.08 eV per atom and volumes by 2% on average. Its competing phases and elements may have used any of our builds. Put on one zero, their energies agreed within 0.13 meV per atom in nine of ten, but about one magnetic run in fifty ended in another state."}, "notes": ["A learned potential took the relaxation's first steps, and DFT finished it. No distortion of lower symmetry was looked for, except any that an order of spins or orbitals brings, so the crystal may be unstable against one.", "The hull is built from a list of measured and predicted phases of these elements, in the same method. Most of those were relaxed by a learned potential and then loosely by DFT, which in a few left the potential's cell as it was.", "In our tests the cohesive energies of 22 transition metals missed by 0.4 eV per atom on average, and a compound carries its elements' errors in proportion.", "The states at the Fermi level are averaged over about 0.1 eV.", "A label such as Zr1 counts that element's sites, in the structure's order.", "Through its 6 S, Ni shares faces with 2 Zr, and corners with 12 Zr. Through its 6 S, Zr1 shares edges with 6 Zr, and corners with 4 Ni. Through its 6 S, Zr2 shares a face with 1 Ni, edges with 6 Zr, and corners with 2 Ni.", "Our list of phases has no other structure of this formula, so none was compared.", "Without a U, r²SCAN can turn an insulating sulfide or selenide with moments into a metal, as r²SCAN did GaV₄S₈ in our tests, though most such metals had no gap in HSE06 either.", "r²SCAN can give a metal moments that are too large, or that the real one lacks, and can choose the wrong order."], "values": {"formation_energy_eV_per_atom": -1.621, "energy_above_hull_meV_per_atom": 50, "cohesive_energy_eV_per_atom": 5.55, "band_gap_eV": 0.0, "states_at_fermi_level_per_eV_per_atom": 0.3, "unenhanced_sommerfeld_coefficient_mJ_per_K2_per_mol_of_atoms": 0.72, "density_g_per_cm3": 4.26, "volume_Å3_per_atom": 20.39, "magnetic_order": "antiferromagnetic", "kind_of_order_is_decided_in_this_method": true, "net_moment_μB_per_formula_unit": 0.0, "dimensions_of_bonding": 3, "is_polar": false, "nearest_neighbours_Å": {"Ni–S": 2.45, "Zr–S": 2.52}, "neighbours": {"Ni": "6 S (4 at 2.45 and 2 at 2.49 Å) and 2 Zr at 3.05 Å [NiS₆ octahedron]", "Zr1": "6 S (2 at 2.55, 2 at 2.59 and 2 at 2.60 Å) [ZrS₆ octahedron]", "Zr2": "6 S at 2.52 to 2.60 Å and 1 Ni at 3.05 Å [ZrS₆ octahedron, angles 84 to 96°]", "S1": "1 Ni at 2.49 Å and 3 Zr at 2.59 Å", "S2": "3 Zr (1 at 2.52 and 2 at 2.55 Å)", "S3": "1 Ni at 2.45 Å and 3 Zr (1 at 2.56 and 2 at 2.60 Å)"}, "shortest_distances_of_other_pairs_Å": {"Zr–Zr": 3.6}, "lowest_mixture_of_other_formulas": [{"formula": "NiZr2S4", "space_group": "Cm", "share_of_atoms": 0.538, "formation_energy_eV_per_atom": -1.567, "structure_is_from": "the Materials Project"}, {"formula": "ZrS2", "space_group": "P-3m1", "share_of_atoms": 0.462, "formation_energy_eV_per_atom": -1.793, "structure_is_from": "the Materials Project"}], "energy_above_that_mixture_meV_per_atom": 50}, "structure": {"cell": {"a": 11.616, "b": 7.273, "c": 8.539, "beta": 132.69}, "sites": [["Ni", "2a", 0, 0, 0], ["Zr", "4h", 0, 0.2526, 0.5], ["Zr", "4i", 0.2636, 0, 0.0021], ["S", "4i", 0.0355, 0, 0.3224], ["S", "4i", 0.4504, 0, 0.6608], ["S", "8j", 0.202, 0.2385, 0.1638]], "relaxed_in": "r²SCAN", "before_relaxation": {"source": "a guess, made by putting other elements into another crystal's structure, and relaxing or resizing it with learned potentials", "space_group": "C2/m", "cell": {"a": 11.61, "b": 7.263, "c": 8.537, "beta": 132.69}, "sites": [["Ni", "2a", 0, 0, 0], ["Zr", "4h", 0, 0.2527, 0.5], ["Zr", "4i", 0.2625, 0, 0.0012], ["S", "4i", 0.0361, 0, 0.323], ["S", "4i", 0.4507, 0, 0.6604], ["S", "8j", 0.2022, 0.2386, 0.1641]]}}, "notes_on_the_results": {"notes": ["The formation energy is relative to ferromagnetic fcc Ni, ω-Zr (lower in r²SCAN than its usual form) and orthorhombic S₈.", "The relaxed crystal is itself among the listed phases, one built by analogy with a form of NiTi₄S₈."]}, "run_times": {"relaxation_and_ground_state": ["The learned potential PET-OMat, first guess at the structure, which DFT may not use (13 atoms): 10 s on 4 vCPUs (Intel Xeon).", "r²SCAN single point, 2 runs (13 atoms): 23 s (5×5×5 k-mesh, light settings) and 29 s (32 k-points, spin-polarised) on 4 vCPUs (Intel Xeon).", "r²SCAN single point, 9 runs (spin-polarised): from 4 s (13 atoms, 5×5×5 k-mesh, light settings) to 47 s (26 atoms, 180 k-points) on 16 vCPUs, summing to 3.3 min.", "r²SCAN relaxation, 2 runs (spin-polarised): 21 s (26 atoms, 90 k-points, 4 steps) and 33 s (13 atoms, 180 k-points, 6 steps) on 16 vCPUs.", "r²SCAN single point with band energies (26 atoms, 180 k-points, bands at 160 k-points, spin-polarised): 98 s on 16 vCPUs (Intel Xeon).", "Together these used 98 vCPU-minutes."]}}